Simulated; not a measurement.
{"formula": "TiRhPtGa", "space_group": "I-4m2", "property": "electric field gradients and quadrupole couplings", "method": {"name": "r²SCAN", "program": "dft", "known_error": "These runs use's own PAW data, which differ from the ground state's."}, "notes": ["The gradients are for atoms at rest. Vzz is the tensor's principal value of largest size. A coupling is the size of eQVzz/h, for the isotope's tabulated quadrupole moment Q (Stone, IAEA, INDC(NDS)-0833, 2021).", "Spin–orbit coupling is left out, which can move the gradients at and beside Pt. In our tests it moved some heavy elements' by next to nothing, and Bi's in Bi₂Se₃ by over half.", "We haven't compared a gradient at Pt with measurement, so the known error doesn't cover it."], "caution": "Some of these results are doubtful; see the notes after them.", "structure": {"cell": {"a": 3.976, "c": 7.317}, "sites": [["Ti", "2a", 0, 0, 0], ["Rh", "2c", 0, 0.5, 0.25], ["Pt", "2d", 0, 0.5, 0.75], ["Ga", "2b", 0, 0, 0.5]], "relaxed_in": "r²SCAN", "starting_structure": "a calculated one from the Alexandria database"}, "values": {"sites": {"Ti": {"Vzz_1e21_V_per_m2": -1.15, "asymmetry": 0.0, "isotope": "49Ti", "quadrupole_coupling_size_MHz": 6.89, "highest_NQR_line_MHz": 1.48}, "Rh": {"Vzz_1e21_V_per_m2": -2.66, "asymmetry": 0.0}, "Pt": {"Vzz_1e21_V_per_m2": 0.18, "asymmetry": 0.0, "Vzz_axis": "along c"}, "Ga": {"Vzz_1e21_V_per_m2": 1.35, "asymmetry": 0.0, "isotope": "69Ga", "quadrupole_coupling_size_MHz": 5.56, "highest_NQR_line_MHz": 2.78}}}, "ground_state": {"method": "r²SCAN", "program": "dft", "energy_above_hull_meV_per_atom": 0, "magnetic_order": "none"}, "notes_on_the_results": {"notes": ["By Löwdin's projections in the DFT code, Pt's d orbitals hold 8.90 electrons, and dxy + dx²−y² − (dxz + dyz)/2 − dz² is −0.05, with z along the axis of Vzz. These counts move charge from anions to cations, so they compare only between sites with like neighbours, and to about 0.03 electron. A positive imbalance makes Vzz more positive, but uneven p orbitals, which aren't counted, often outweigh it.", "The gradient at Pt is what is left of large parts that cancel.", "At Ti, Rh and Ga, a coarser mesh of k-points may change the gradient by up to a quarter, or by 0.04 × 10²¹ V/m² where it is small."]}, "run_times": {"this_property": ["r²SCAN single point with electric field gradients (4 atoms, 18,000 k-points): 72 s on 4 vCPUs (Intel Xeon).", "r²SCAN single point with electric field gradients on a coarser k-mesh as a check (4 atoms, 6,912 k-points): 74 s on 4 vCPUs (Intel Xeon).", "r²SCAN single point (4 atoms, 3,456 k-points): 34 s on 4 vCPUs (AMD EPYC).", "Together these used 12 vCPU-minutes."]}}